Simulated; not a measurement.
{"formula": "SrAuSn3", "space_group": "Cmmm", "property": "plasma frequency and Fermi velocity", "method": {"name": "r²SCAN", "program": "The DFT code and BoltzTraP2 26.3.1", "known_error": "In our tests on 28 metals, its plasma frequencies missed the measured ones by 13% in the median and were mostly too high, most of all in the magnets Fe and FeSn, at 1.7 and 2.6 times the measured."}, "notes": ["BoltzTraP2 interpolated the bands from 927 irreducible k-points. The sums over the Fermi surface are at 300 K, without spin–orbit coupling. The plasma frequency is Drude's, unscreened. All electrons are taken to have one mean free path λ, which isn't calculated. Correlations that make electrons heavier are left out.", "The remaining notes are on the crystal's structure and ground state.", "r²SCAN puts grey tin, the reference for Sn, about 0.1 eV per atom too far below white tin, the metal (against the real difference in Mehl et al., arXiv:2010.07168). So a metal's formation energy can be about 0.1 eV too high for each Sn atom, as our fit to measured intermetallics also finds, with a wide scatter. That changes its energy above the hull only where elemental Sn is a competing phase."], "values": {"plasma_frequency_eV": 4.17, "rms_fermi_velocity_1e5_m_per_s": 7.91, "resistivity_times_mean_free_path_1e-16_ohm_m2": 23.7, "lowest_plasma_frequency_eV": 2.44, "highest_plasma_frequency_eV": 4.91, "resistivity_times_mean_free_path_along_best_axis_1e-16_ohm_m2": 18.0, "resistivity_times_mean_free_path_along_worst_axis_1e-16_ohm_m2": 54.9}, "structure": {"cell": {"a": 4.706, "b": 25.361, "c": 4.723}, "sites": [["Sr", "4i", 0, 0.1679, 0], ["Au", "4j", 0, 0.3851, 0.5], ["Sn", "4i", 0, 0.4433, 0], ["Sn", "4j", 0, 0.0567, 0.5], ["Sn", "4j", 0, 0.2805, 0.5]], "relaxed_in": "r²SCAN", "starting_structure": "a calculated one from the Alexandria database"}, "ground_state": {"method": "r²SCAN", "program": "dft", "energy_above_hull_meV_per_atom": 49, "magnetic_order": "none"}, "notes_on_the_results": {"notes": ["The plasma frequency is 4.91 eV along a, 4.71 along c and 2.44 along b, with a root mean square of 4.17. On their own k-mesh, these sums have 0.30 states per eV and atom at the Fermi level.", "The resistivity times λ is 18.0 × 10⁻¹⁶ Ω m² along a, 19.0 along c and 54.9 along b, with a harmonic mean of 23.7."]}, "run_times": {"this_property": ["r²SCAN single point with band energies, 7 runs (10 atoms, 243 k-points): from 11 s (bands at 144 k-points) to 42 s (bands at 927 k-points) on 16 vCPUs (AMD EPYC), summing to 2.6 min.", "BoltzTraP2, band interpolation and Boltzmann transport, 4 runs (10 atoms): from 4 s (5 bands, 68 irreducible k-points) to 7 s (7 bands, 927 irreducible k-points) on 4 vCPUs (Intel Xeon), summing to 21 s.", "Together these used 43 vCPU-minutes."]}}